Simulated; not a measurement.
{"formula": "Ni2MnIn", "space_group": "I4/mmm", "property": "magnetic ground state among collinear orders", "method": {"name": "r²SCAN", "program": "dft", "known_error": "On metals of V to Ni other than oxides and halides in our tests, it told rightly whether a magnet has a net moment or is an antiferromagnet in 82 of 96, made strong magnets' net moments 14% too large on average, and gave moments to 13 of 22 that have no magnetic order. Its competing phases and elements may have used any of our builds. Put on one zero, their energies agreed within 0.13 meV per atom in nine of ten, but about one magnetic run in fifty ended in another state."}, "notes": ["The moments are spins alone, and a site's is that within a sphere whose radius is about 0.4 of its atom's shortest bond.", "Moments that are too large can reverse the polarisation's sign, as they do in iron.", "In our tests r²SCAN made most magnetic metals' net moments too large, a few by over half. A weak moment can be several times too large, and even a large one may not be real."], "caution": "Some of these results are doubtful; see the notes after them.", "values": {"magnetic_order": "ferromagnetic", "kind_of_order_is_decided_in_this_method": true, "net_moment_μB_per_formula_unit": 4.93, "magnetisation_T": 1.05, "site_moments_μB": {"Ni": 0.58, "Mn": 3.84, "In": -0.03}, "spin_polarisation_at_fermi_level_percent": -17, "list_of_orders": [{"order": "parallel spins", "energy_meV_per_magnetic_atom": 0}, {"order": "spins opposed in none of the Mn–Mn pairs at 4.10 Å, half at 4.36 Å and all at 6.51 Å", "energy_meV_per_magnetic_atom": 28}, {"order": "spins opposed in half of the Mn–Mn pairs at 4.10 Å, half at 4.36 Å and all at 6.51 Å", "energy_meV_per_magnetic_atom": 49}, {"order": "spins opposed in half of the Mn–Mn pairs at 4.10 Å, half at 4.36 Å and none at 6.51 Å", "energy_meV_per_magnetic_atom": 60}, {"order": "spins opposed in all of the Mn–Mn pairs at 4.10 Å, half at 4.36 Å and all at 6.51 Å", "energy_meV_per_magnetic_atom": 61}]}, "measured": ["The measured magnetic order of its Mn atoms is ferromagnetic, down to 5 K, by SQUID magnetometry, on a polycrystal, for the crystal whose published structure has space group Fm-3m (Priolkar et al., arXiv:1104.0297, 2011).", "The measured net moment is 4.4 μB per formula unit, for the crystal whose published structure has space group Fm-3m (quoted by Sakon et al., Materials, 2020).", "A real order can be non-collinear, or repeat over a longer distance than any of the few arrangements that are calculated.", "A measured moment includes the orbital part, which a calculation without spin–orbit coupling leaves out.", "Measured on Ni2MnIn (Fm-3m): ordered moment 0.2 μB (for Ni, 50 K, neutron powder diffraction).", "Measured on Ni2MnIn (Fm-3m): ordered moment 3.7 μB (for Mn, 15 K, XMCD).", "Measured on Ni2MnIn (Fm-3m): ordered moment 0.34 μB (for Ni, 15 K, XMCD).", "Measured on MnInNi2 (Fm-3m): saturation moment per atom 1.028 μB (5 K, SQUID magnetometry).", "Measured on MnNi2In (Fm-3m): saturation moment per atom 1.143 μB (low-temperature magnetization).", "Measured on Ni2MnIn (Fm-3m): saturation moment per atom 1.1 μB.", "Measured on Ni2MnIn (Fm-3m): saturation moment per atom 1.085 μB (low-temperature magnetization)."], "structure": {"cell": {"a": 4.117, "c": 6.463}, "sites": [["Ni", "4d", 0, 0.5, 0.25], ["Mn", "2a", 0, 0, 0], ["In", "2b", 0, 0, 0.5]], "relaxed_in": "r²SCAN", "starting_structure": "a calculated one from the Alexandria database"}, "ground_state": {"method": "r²SCAN", "program": "dft", "energy_above_hull_meV_per_atom": 44}, "notes_on_the_results": {"notes": ["By their coarse meshes of k-points, the list's energies can be several meV off.", "The polarisation is averaged over about 0.1 eV, and is negative since it favours the minority spin.", "This is the lowest state found from eight collinear starts. The list's distances and energies, per Ni or Mn atom, are from rougher runs with fewer k-points, on the structure relaxed from parallel spins. With the two compared states relaxed and with the full k-points, the best other state of short period (spins opposed in half of the pairs at 4.10 Å, half at 4.36 Å and all at 6.51 Å) lies 39 meV per Ni or Mn atom higher. An order that turns over less often, as with two layers up and two down, or unevenly, as with one spin in four, lies closer to parallel spins, at +28 meV per Ni or Mn atom in the rougher runs, but isn't counted as the best other state. The list leaves out further states, from +63 up."]}}